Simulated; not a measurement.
{"material": "amorphous SiO₂/largely crystalline HfO₂ with an oxide layer of 50% Ta and 50% Y, at 3.6×10¹⁴ cations/cm²", "family": "thinner and thicker dipole layers between amorphous silica and largely crystalline hafnia", "design": {"dopant": "Y", "codopant": "Ta", "share": 50, "cations": 4}, "added_cations_1e14_per_cm2": {"Ta": 1.81, "Y": 1.81}, "method": "Learned potentials made this structure. NEP89 quenched the two films, and PET-MAD relaxed them, and then, with every mass set to 25 u, melted the middle of the stack at 5000 K, held it at 3200 K for 4.5 ps, cooled it to 1400 K in 9 ps and then to 100 K, and relaxed it. r²SCAN at 500 eV (PAW, Γ point, dipole correction) then relaxed it for up to 12 steps, towards 0.12 eV/Å. Atoms tagged 0 stayed where the potentials put them, and those tagged 2 moved as one body. The undoped stacks' and crystalline oxides' values were calculated beforehand in the DFT code, with the same PAW files. A threshold shift is the vacuum step of a blank, which is the same stack with a layer of HfO₂, less this stack's. The blank's layer has as many cations as this one. What HSE06 adds to the blank is taken from a blank with eight. No cell was tested for whether bonds still join the silica to the hafnia.", "check_against_measurements": "At this dose the method failed its check. With La, Al and Y, mean shifts from the blank were 0.165 V off, where predicting no shift gives 0.166, though the three came out in the measured order. From the stack with no layer, which wasn't the check's zero, they were 0.05 V off. The measured values were interpolated or scaled from other doses, and the other elements and quantities are unchecked at this one. Measured with Ta alone, in other stacks: about +0.1 V from a cap of unknown dose (Sato et al., VLSI Symposium 2008). Measured with Y alone, in other stacks: −0.14 V for 0.1 nm of its oxide, and −0.22 V for 0.7 nm (Zheng et al., IEEE Transactions on Electron Devices, 2022).", "limits": "There is no silicon channel, gate metal or fixed charge, and the layer was put at the interface by hand. The potentials have no explicit long-range electrostatics. PET-MAD's energies favour large dipoles more than r²SCAN's do, so it probably exaggerates differences between layers. The slab's free faces can set its gap. The melt's height is fixed by an assumed volume for each oxide, which the added thickness mostly repeats.", "note": "This is one small glass. Its step scatters from glass to glass by 0.6 to 1.2 V, depending on the layer, so only the mean of many is a prediction. A state's shares are as the DFT code divides it among the atoms, and another division would give other shares.", "zero_of_the_shifts": "The blank only adds HfO₂ to HfO₂, which should shift nothing, yet its vacuum step lies 0.21 ± 0.05 V from that of the stack with no layer, for an unknown cause. So the zero of these shifts is unsure by about that much, and those from the blank were mostly more negative than the measured ones. This layer's mean shift is negative from the blank and positive from the stack with no layer, so the calculation doesn't show which way it moves a threshold.", "threshold_shift_of_all_cells_V": {"mean": -0.13, "standard_error": 0.082, "cells": 127, "mean_from_the_stack_with_no_layer": 0.084}, "r2SCAN": {"vacuum_step_hafnia_less_silica_eV": -1.323, "slab_gap_eV": 4.162, "highest_filled_state_shares": {"Si": 0.0, "O": 0.95, "Hf": 0.05, "Ta": 0.0, "Y": 0.0}, "lowest_empty_state_shares": {"Si": 0.02, "O": 0.37, "Hf": 0.29, "Ta": 0.28, "Y": 0.05}, "threshold_shift_V": -0.254, "largest_force_left_eV_per_angstrom": 0.119, "dopants": {"Ta": {"effective_coordination_number": 4.62, "oxygen_bond_angstrom": 1.92, "share_of_its_oxygens_on_Si": 0.18, "share_of_its_oxygens_on_Hf": 0.82}, "Y": {"effective_coordination_number": 5.41, "oxygen_bond_angstrom": 2.289, "share_of_its_oxygens_on_Si": 0.64, "share_of_its_oxygens_on_Hf": 0.64}}, "Si_O_Si_bridges": 42, "oxygens_on_one_Si": 12, "O_O_bonds": 0}, "structure_from_the_learned_potentials": {"cell_angstrom": [10.5, 10.5, 28.0], "elements": "Si O O O O Si O Si O O O O O O O O Si O O O O Si Si O Si Si Si Si O O O O O O O O O Si O O O Si Si O O O Si O Si Si Si Si O O Si O O O O O O O Si Si O O Si Si O Si O O O O O O O Hf O O O O O O Hf Hf Hf Hf Hf Hf Hf O O Hf Hf Hf Hf Hf Hf Hf Hf Hf Hf O O O O O Hf O O O Hf O O Hf O O O O O O O O O O O O O Hf O O Hf O O O O O Hf O O O O O Ta Ta O Y O O O O O O O Y", "tags": "000001100110010111111111100010001000000110111110011101001001010011111110221112121112121112222121111112212212211121221112221222122211222211122112111111111111", "positions_angstrom": [[9.438, 1.567, 7.336], [3.667, 6.087, 7.496], [10.252, 8.343, 5.716], [7.912, 2.169, 7.489], [0.241, 3.894, 8.618], [9.78, 9.326, 11.945], [6.491, 2.441, 11.387], [0.986, 3.529, 7.244], [6.335, 0.138, 7.251], [5.493, 4.294, 15.6], [7.488, 7.802, 10.063], [3.45, 8.221, 9.019], [4.907, 9.695, 5.359], [1.43, 1.846, 10.859], [9.073, 8.654, 8.215], [1.999, 4.084, 11.854], [2.173, 5.636, 11.444], [2.093, 7.753, 15.086], [1.422, 5.801, 10.004], [3.51, 9.563, 13.229], [5.364, 8.363, 11.562], [5.02, 5.71, 12.644], [6.615, 3.121, 12.801], [1.405, 6.543, 12.497], [10.459, 5.121, 9.659], [6.342, 1.71, 7.606], [2.511, 9.424, 8.429], [1.383, 8.343, 5.919], [0.466, 9.088, 12.998], [2.467, 2.821, 7.367], [5.47, 8.047, 7.299], [5.261, 2.635, 6.79], [5.233, 4.075, 13.058], [9.355, 0.16, 6.556], [1.267, 4.969, 6.57], [10.402, 2.577, 6.48], [9.43, 6.233, 8.956], [3.481, 10.419, 5.771], [10.253, 1.352, 8.73], [1.714, 10.215, 9.552], [5.36, 6.554, 9.485], [2.72, 5.62, 6.249], [4.93, 9.65, 12.422], [9.834, 4.521, 11.088], [5.816, 1.7, 9.119], [4.405, 9.077, 16.509], [2.614, 2.612, 11.624], [7.583, 8.795, 5.971], [6.082, 9.27, 6.436], [5.255, 1.745, 10.594], [6.16, 7.235, 10.715], [8.999, 7.709, 9.513], [2.229, 6.995, 5.486], [9.991, 0.16, 11.022], [9.071, 9.065, 6.627], [2.196, 9.582, 5.201], [3.156, 2.172, 13.091], [1.453, 8.596, 7.525], [3.56, 4.339, 5.583], [6.357, 6.033, 11.788], [3.37, 10.364, 7.411], [9.864, 8.131, 10.804], [4.518, 7.212, 8.308], [3.714, 2.834, 6.27], [7.931, 4.093, 12.882], [9.984, 4.986, 13.908], [0.019, 2.056, 14.614], [9.595, 4.075, 12.637], [4.974, 0.338, 11.324], [0.571, 0.777, 10.017], [3.911, 2.636, 10.635], [3.457, 1.497, 5.34], [0.236, 9.828, 20.773], [3.74, 2.054, 20.981], [10.081, 0.49, 14.716], [10.18, 2.596, 13.088], [9.606, 6.08, 17.964], [7.239, 0.581, 22.362], [5.515, 8.595, 19.13], [7.234, 9.827, 20.774], [4.535, 1.439, 15.514], [9.961, 7.36, 15.097], [2.002, 9.035, 18.991], [5.486, 6.988, 22.792], [5.359, 6.249, 15.931], [3.738, 0.58, 22.36], [7.209, 9.671, 18.588], [1.915, 2.267, 17.311], [1.141, 6.186, 14.362], [1.987, 8.419, 21.257], [8.988, 3.172, 21.277], [8.985, 4.546, 22.746], [1.988, 1.731, 22.797], [8.93, 7.555, 16.762], [5.487, 8.418, 21.257], [0.093, 9.808, 18.667], [0.727, 9.161, 14.948], [5.291, 2.258, 17.445], [3.887, 9.682, 18.523], [3.596, 4.762, 18.699], [3.667, 3.304, 14.685], [7.236, 5.838, 22.372], [3.736, 5.838, 22.371], [1.985, 3.318, 19.135], [8.986, 6.987, 22.792], [5.486, 9.792, 22.724], [4.955, 6.566, 13.997], [1.985, 4.546, 22.746], [5.488, 3.17, 21.278], [0.409, 1.079, 17.782], [10.429, 8.996, 16.888], [2.668, 4.934, 14.671], [0.236, 5.837, 22.37], [5.163, 3.395, 19.047], [3.735, 4.578, 20.792], [0.238, 0.581, 22.36], [8.688, 0.57, 18.653], [3.524, 3.493, 16.931], [8.396, 9.525, 12.77], [0.236, 4.579, 20.791], [5.487, 4.546, 22.746], [7.237, 4.58, 20.791], [1.849, 5.85, 18.752], [0.237, 2.056, 20.982], [8.99, 9.791, 22.725], [1.986, 6.987, 22.791], [9.342, 2.651, 15.606], [3.737, 7.302, 20.975], [0.236, 7.301, 20.974], [8.987, 8.417, 21.257], [9.212, 3.491, 19.193], [8.959, 8.516, 19.025], [1.989, 3.17, 21.277], [8.988, 1.73, 22.799], [7.237, 7.301, 20.974], [7.239, 2.056, 20.983], [0.343, 3.718, 17.274], [7.245, 2.677, 17.036], [9.138, 2.256, 17.701], [5.49, 1.731, 22.799], [1.988, 9.793, 22.726], [5.767, 9.96, 13.825], [7.343, 6.255, 16.107], [3.732, 9.826, 20.772], [0.26, 4.873, 18.761], [3.946, 10.154, 15.05], [1.498, 2.455, 15.232], [7.775, 0.081, 14.452], [5.765, 0.513, 18.244], [6.888, 2.183, 14.074], [3.77, 5.893, 11.628], [3.354, 1.038, 18.007], [7.618, 9.156, 16.613], [4.476, 6.162, 17.655], [2.202, 10.47, 15.544], [7.758, 4.112, 15.316]]}, "structure_after_r2SCAN": {"cell_angstrom": [10.5, 10.5, 28.0], "elements": "Si O O O O Si O Si O O O O O O O O Si O O O O Si Si O Si Si Si Si O O O O O O O O O Si O O O Si Si O O O Si O Si Si Si Si O O Si O O O O O O O Si Si O O Si Si O Si O O O O O O O Hf O O O O O O Hf Hf Hf Hf Hf Hf Hf O O Hf Hf Hf Hf Hf Hf Hf Hf Hf Hf O O O O O Hf O O O Hf O O Hf O O O O O O O O O O O O O Hf O O Hf O O O O O Hf O O O O O Ta Ta O Y O O O O O O O Y", "tags": "000001100110010111111111100010001000000110111110011101001001010011111110221112121112121112222121111112212212211121221112221222122211222211122112111111111111", "positions_angstrom": [[9.438, 1.567, 7.336], [3.667, 6.087, 7.496], [10.252, 8.343, 5.716], [7.912, 2.169, 7.489], [0.241, 3.894, 8.618], [9.765, 9.324, 11.919], [6.413, 2.376, 11.424], [0.986, 3.529, 7.244], [6.335, 0.138, 7.251], [5.448, 4.407, 15.556], [7.479, 7.821, 10.03], [3.45, 8.221, 9.019], [4.907, 9.695, 5.359], [1.401, 1.875, 10.836], [9.073, 8.654, 8.215], [2.004, 4.118, 11.83], [2.163, 5.664, 11.394], [2.007, 7.8, 15.076], [1.44, 5.808, 9.942], [3.464, 9.572, 13.169], [5.356, 8.403, 11.513], [4.986, 5.768, 12.59], [6.561, 3.156, 12.781], [1.363, 6.579, 12.417], [10.471, 5.14, 9.629], [6.342, 1.71, 7.606], [2.511, 9.424, 8.429], [1.383, 8.343, 5.919], [0.472, 9.089, 12.944], [2.467, 2.821, 7.367], [5.47, 8.047, 7.299], [5.261, 2.635, 6.79], [5.188, 4.132, 13.013], [9.355, 0.16, 6.556], [1.267, 4.969, 6.57], [10.402, 2.577, 6.48], [9.43, 6.233, 8.956], [3.481, 10.419, 5.771], [10.253, 1.352, 8.73], [1.721, 10.222, 9.553], [5.368, 6.544, 9.471], [2.72, 5.62, 6.249], [4.858, 9.693, 12.336], [9.832, 4.59, 11.056], [5.824, 1.731, 9.112], [4.355, 9.307, 16.4], [2.594, 2.641, 11.575], [7.583, 8.795, 5.971], [6.082, 9.27, 6.436], [5.188, 1.763, 10.553], [6.154, 7.267, 10.686], [8.993, 7.704, 9.502], [2.229, 6.995, 5.486], [9.981, 0.161, 11.006], [9.071, 9.065, 6.627], [2.196, 9.582, 5.201], [3.14, 2.176, 13.032], [1.453, 8.596, 7.525], [3.56, 4.339, 5.583], [6.35, 6.086, 11.778], [3.37, 10.364, 7.411], [9.852, 8.122, 10.792], [4.518, 7.212, 8.308], [3.714, 2.834, 6.27], [7.87, 4.136, 12.773], [9.856, 5.079, 13.874], [-0.034, 2.142, 14.529], [9.532, 4.158, 12.585], [4.812, 0.334, 11.186], [0.568, 0.775, 10.01], [3.877, 2.699, 10.566], [3.457, 1.497, 5.34], [0.12, 10.098, 20.643], [3.624, 2.324, 20.851], [10.052, 0.575, 14.573], [10.149, 2.7, 13.012], [9.508, 6.316, 17.876], [7.123, 0.852, 22.232], [5.404, 8.862, 19.011], [7.118, 10.098, 20.644], [4.47, 1.643, 15.439], [9.871, 7.482, 15.025], [1.897, 9.279, 18.87], [5.37, 7.259, 22.662], [5.313, 6.362, 15.848], [3.622, 0.851, 22.23], [7.093, 9.911, 18.456], [1.829, 2.498, 17.226], [1.051, 6.286, 14.28], [1.871, 8.69, 21.127], [8.872, 3.443, 21.147], [8.869, 4.817, 22.616], [1.872, 2.002, 22.667], [8.825, 7.746, 16.652], [5.371, 8.689, 21.127], [-0.024, 10.024, 18.538], [0.704, 9.26, 14.883], [5.244, 2.544, 17.312], [3.771, 9.93, 18.394], [3.495, 5.002, 18.572], [3.592, 3.426, 14.575], [7.12, 6.109, 22.242], [3.62, 6.109, 22.241], [1.859, 3.57, 19.016], [8.87, 7.258, 22.662], [5.37, 10.063, 22.594], [4.888, 6.642, 13.922], [1.869, 4.817, 22.616], [5.372, 3.441, 21.148], [0.337, 1.282, 17.66], [10.327, 9.187, 16.774], [2.574, 5.038, 14.553], [0.12, 6.108, 22.24], [5.06, 3.641, 18.932], [3.619, 4.849, 20.662], [0.122, 0.852, 22.23], [8.606, 0.783, 18.542], [3.425, 3.729, 16.815], [8.386, 9.515, 12.741], [0.12, 4.85, 20.661], [5.371, 4.817, 22.616], [7.121, 4.851, 20.661], [1.756, 6.096, 18.615], [0.121, 2.327, 20.852], [8.874, 10.062, 22.595], [1.87, 7.258, 22.66], [9.277, 2.715, 15.515], [3.621, 7.572, 20.845], [0.12, 7.572, 20.844], [8.871, 8.688, 21.127], [9.13, 3.738, 19.074], [8.832, 8.748, 18.903], [1.873, 3.441, 21.147], [8.872, 2.001, 22.669], [7.121, 7.572, 20.844], [7.123, 2.327, 20.853], [0.238, 3.958, 17.126], [7.207, 2.948, 16.974], [9.067, 2.466, 17.615], [5.374, 2.001, 22.669], [1.872, 10.064, 22.596], [5.72, 10.134, 13.686], [7.286, 6.409, 15.992], [3.616, 10.097, 20.642], [0.173, 5.102, 18.634], [3.91, 10.353, 14.929], [1.433, 2.573, 15.144], [7.747, 0.14, 14.386], [5.698, 0.777, 18.079], [6.863, 2.282, 14.083], [3.755, 5.936, 11.563], [3.257, 1.284, 17.913], [7.531, 9.371, 16.47], [4.427, 6.383, 17.571], [2.157, 10.585, 15.409], [7.754, 4.275, 15.218]]}, "run_times": ["melt and quench of 2 cells with the learned potential PET-MAD, 64 runs (156 atoms): 2,221 to 5,518 s each on 4 vCPUs (AMD EPYC, Intel Xeon).", "r²SCAN relaxation, 127 runs (156 atoms): 96 to 543 s each on 16 vCPUs (AMD EPYC, Intel Xeon).", "HSE06 single point, 4 runs (156 atoms): 345 to 803 s each on 16 vCPUs (AMD EPYC, Intel Xeon)."]}